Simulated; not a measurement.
{"material": "amorphous SiO₂/largely crystalline HfO₂ with an oxide layer of 75% Al and 25% Ca", "family": "dipole layers between amorphous silica and largely crystalline hafnia", "design": {"dopant": "Ca", "codopant": "Al", "share": 75}, "added_cations_1e14_per_cm2": {"Al": 5.44, "Ca": 1.81}, "method": "Learned potentials made this structure. NEP89 quenched the two films, and PET-MAD relaxed them, and then, with every mass set to 25 u, melted the middle of the stack at 5000 K, held it at 3200 K for 4.5 ps, cooled it to 1400 K in 9 ps and then to 100 K, and relaxed it. r²SCAN at 500 eV (PAW, Γ point, dipole correction) then relaxed it for up to 12 steps, towards 0.12 eV/Å. Atoms tagged 0 stayed where the potentials put them, and those tagged 2 moved as one body. The undoped stacks' and crystalline oxides' values were calculated beforehand in the DFT code, with the same PAW files. A threshold shift is the vacuum step of a blank, which is the same stack with a layer of HfO₂, less this stack's.", "check_against_measurements": "This method missed its check: for six elements, differences between mean shifts were 0.32 V off, where 0.25 was allowed and predicting no change gives 0.44. That supports a large change's direction, and not its size. The other quantities are unchecked. Measured with Al alone, in other stacks: +40 mV for each 10¹⁴/cm² (Suarez-Segovia et al., IEEE Electron Device Letters), and +0.12 V for 0.56 nm of its oxide (Zheng et al., IEEE Transactions on Electron Devices, 2022). No measured shift was compared for Ca.", "limits": "There is no silicon channel, gate metal or fixed charge, and the layer was put at the interface by hand. The potentials have no explicit long-range electrostatics. PET-MAD's energies favour large dipoles more than r²SCAN's do, so it probably exaggerates differences between layers. The slab's free faces can set its gap. The melt's height is fixed by an assumed volume for each oxide, which the added thickness mostly repeats.", "note": "This is one small glass. Its step scatters from glass to glass by 0.6 to 1.2 V, depending on the layer, so only the mean of many is a prediction. A state's shares are as the DFT code divides it among the atoms, and another division would give other shares.", "zero_of_the_shifts": "The blank only adds HfO₂ to HfO₂, which should shift nothing, yet its vacuum step lies 0.26 ± 0.05 V from that of the stack with no layer, for an unknown cause. So the zero of these shifts is unsure by about that much, and those from the blank were mostly more negative than the measured ones. This layer's mean shift is negative from the blank and positive from the stack with no layer, so the calculation doesn't show which way it moves a threshold.", "threshold_shift_of_all_cells_V": {"mean": -0.211, "standard_error": 0.076, "cells": 126, "mean_from_the_stack_with_no_layer": 0.06}, "r2SCAN": {"vacuum_step_hafnia_less_silica_eV": -0.369, "slab_gap_eV": 3.188, "highest_filled_state_shares": {"O": 0.95, "Si": 0.0, "Hf": 0.04, "Al": 0.01, "Ca": 0.0}, "lowest_empty_state_shares": {"O": 0.53, "Si": 0.46, "Hf": 0.0, "Al": 0.0, "Ca": 0.0}, "threshold_shift_V": -1.63, "largest_force_left_eV_per_angstrom": 0.053, "dopants": {"Al": {"effective_coordination_number": 4.07, "oxygen_bond_angstrom": 1.771, "share_of_its_oxygens_on_Si": 0.45, "share_of_its_oxygens_on_Hf": 0.6}, "Ca": {"effective_coordination_number": 4.83, "oxygen_bond_angstrom": 2.403, "share_of_its_oxygens_on_Si": 0.1, "share_of_its_oxygens_on_Hf": 0.8}}, "Si_O_Si_bridges": 42, "oxygens_on_one_Si": 11, "O_O_bonds": 0}, "HSE06_on_that_structure": {"vacuum_step_hafnia_less_silica_eV": -0.477, "slab_gap_eV": 4.23}, "structure_from_the_learned_potentials": {"cell_angstrom": [10.5, 10.5, 29.0], "elements": "O O O O Si O O Si O O O Si O O Si O O Si O O O O O O O O O O Si O Si O Si O O Si O Si O O O O Si O Si O O Si O O Si Si Si O O Si O O O O O Si Si O Si Si O Si Si Si O O O O O O O O O O O Hf Hf O Hf Hf O O O O O O O O O O O O O Hf O Hf O Hf O O O Hf O O O O Hf O O O O O Hf O Hf O Hf Hf Hf Hf Hf Hf Hf Hf O O O Hf Hf O O Hf O O O Hf O Hf O Al O Ca O O Al Al Al O Ca Al Al O O O O O O", "tags": "1011110101001111001100110100100110001000100101010101011100000001010010011121111122212121112221212222221212111222111122121121111121221222222211121111111111111111111", "positions_angstrom": [[0.819, 1.849, 10.185], [8.316, 8.392, 5.674], [4.138, 6.5, 17.157], [1.404, 0.218, 12.379], [3.401, 5.07, 16.691], [8.501, 4.854, 12.795], [6.318, 6.711, 5.496], [5.234, 1.503, 14.112], [1.421, 1.264, 5.75], [6.5, 0.778, 10.47], [6.534, 1.057, 6.175], [5.37, 5.598, 6.188], [4.463, 9.496, 10.61], [4.313, 5.159, 9.877], [8.592, 8.759, 11.682], [0.085, 3.148, 12.502], [9.181, 1.003, 5.816], [1.27, 0.757, 9.047], [7.834, 9.951, 12.461], [8.797, 1.588, 11.414], [0.269, 9.429, 5.95], [5.67, 9.144, 5.982], [8.118, 7.395, 12.356], [3.338, 7.505, 9.284], [2.613, 5.385, 7.791], [6.68, 5.591, 11.009], [7.86, 4.992, 8.352], [8.038, 2.604, 7.532], [5.092, 5.543, 11.28], [3.978, 0.631, 5.951], [2.709, 4.539, 6.406], [9.134, 6.086, 10.387], [3.624, 8.05, 10.788], [3.137, 3.019, 6.704], [5.168, 0.045, 8.248], [8.206, 8.943, 8.575], [1.352, 9.858, 9.838], [0.126, 0.5, 6.333], [1.202, 4.577, 5.814], [2.591, 0.856, 8.12], [4.768, 4.616, 12.521], [9.595, 8.329, 7.996], [6.825, 8.054, 6.257], [4.61, 7.088, 11.585], [2.78, 1.459, 6.619], [6.372, 1.529, 12.9], [8.992, 4.563, 6.012], [8.117, 5.907, 11.684], [10.44, 6.802, 6.022], [5.511, 0.259, 15.12], [10.389, 5.257, 6.495], [1.16, 9.491, 11.422], [3.793, 6.082, 8.631], [10.191, 8.856, 11.663], [9.465, 3.598, 10.024], [7.428, 0.907, 11.893], [3.939, 5.173, 5.519], [8.042, 10.459, 8.009], [7.034, 8.044, 7.886], [0.086, 0.824, 7.946], [4.993, 6.322, 7.588], [9.786, 8.22, 6.381], [7.77, 4.099, 7.002], [7.997, 8.913, 10.148], [9.235, 4.966, 9.221], [5.429, 10.39, 9.785], [6.305, 4.276, 6.344], [5.329, 0.082, 6.625], [10.108, 2.556, 11.085], [7.97, 1.132, 6.897], [10.423, 5.112, 8.129], [2.298, 8.336, 11.631], [2.688, 9.894, 14.848], [6.641, 2.107, 17.39], [5.794, 7.067, 23.45], [9.944, 6.851, 19.947], [4.236, 4.091, 17.69], [4.606, 3.452, 19.934], [9.964, 0.104, 19.876], [3.729, 1.523, 13.539], [8.557, 1.815, 21.688], [1.837, 8.812, 23.076], [4.423, 0.064, 21.977], [3.572, 4.867, 15.134], [9.671, 3.565, 21.977], [5.548, 5.144, 19.272], [5.835, 5.31, 21.494], [9.796, 3.784, 19.783], [6.705, 5.344, 17.549], [7.944, 8.048, 15.891], [8.236, 7.061, 23.502], [2.985, 0.063, 23.501], [3.308, 5.314, 21.689], [3.56, 9.47, 17.116], [0.544, 7.065, 23.448], [1.767, 3.524, 19.362], [5.794, 3.563, 23.452], [0.587, 8.811, 21.491], [2.985, 3.563, 23.504], [1.836, 5.313, 23.076], [8.236, 0.062, 23.5], [7.089, 8.812, 23.078], [5.876, 8.389, 17.923], [1.837, 1.811, 23.076], [0.72, 8.996, 17.323], [0.585, 5.314, 21.49], [9.518, 0.967, 17.308], [0.022, 8.766, 19.184], [4.623, 6.961, 19.881], [3.308, 1.814, 21.688], [8.559, 8.812, 21.687], [8.556, 5.314, 21.686], [8.508, 5.17, 18.928], [7.215, 6.539, 19.689], [4.486, 0.89, 19.392], [1.957, 7.336, 19.197], [8.236, 3.565, 23.504], [5.835, 1.805, 21.494], [3.708, 7.952, 18.372], [0.584, 1.804, 21.492], [6.308, 7.054, 16.146], [10.222, 5.874, 17.831], [7.088, 1.811, 23.078], [6.985, 8.543, 19.56], [1.89, 0.16, 16.681], [1.077, 5.479, 19.365], [0.063, 1.918, 18.97], [7.157, 3.639, 16.213], [4.422, 3.564, 21.98], [3.264, 2.332, 18.602], [2.985, 7.063, 23.502], [5.836, 8.811, 21.494], [1.714, 0.858, 18.692], [9.673, 0.064, 21.975], [7.088, 5.313, 23.078], [3.308, 8.813, 21.687], [0.545, 3.565, 23.446], [4.423, 7.065, 21.978], [5.795, 0.064, 23.45], [0.544, 0.063, 23.448], [5.611, 2.931, 14.819], [6.269, 1.825, 19.395], [0.547, 2.881, 17.053], [9.673, 7.064, 21.975], [5.048, 8.014, 15.071], [9.661, 4.016, 13.768], [6.388, 5.3, 15.042], [10.013, 7.411, 16.0], [10.383, 5.09, 15.005], [8.834, 2.809, 14.93], [4.301, 9.504, 15.432], [0.173, 4.557, 16.652], [5.0, 4.516, 14.22], [7.138, 0.077, 19.41], [7.56, 10.269, 16.969], [2.168, 0.746, 13.824], [10.045, 1.933, 15.93], [8.829, 4.084, 17.167], [3.178, 1.664, 16.76], [7.109, 3.786, 19.567], [1.874, 5.199, 17.19], [8.673, 8.617, 18.507], [0.844, 1.085, 15.057]]}, "structure_after_r2SCAN": {"cell_angstrom": [10.5, 10.5, 29.0], "elements": "O O O O Si O O Si O O O Si O O Si O O Si O O O O O O O O O O Si O Si O Si O O Si O Si O O O O Si O Si O O Si O O Si Si Si O O Si O O O O O Si Si O Si Si O Si Si Si O O O O O O O O O O O Hf Hf O Hf Hf O O O O O O O O O O O O O Hf O Hf O Hf O O O Hf O O O O Hf O O O O O Hf O Hf O Hf Hf Hf Hf Hf Hf Hf Hf O O O Hf Hf O O Hf O O O Hf O Hf O Al O Ca O O Al Al Al O Ca Al Al O O O O O O", "tags": "1011110101001111001100110100100110001000100101010101011100000001010010011121111122212121112221212222221212111222111122121121111121221222222211121111111111111111111", "positions_angstrom": [[0.894, 1.904, 10.124], [8.316, 8.392, 5.674], [4.297, 6.593, 16.892], [1.522, 0.26, 12.258], [3.592, 5.139, 16.496], [8.543, 4.827, 12.7], [6.318, 6.711, 5.496], [5.374, 1.582, 13.973], [1.421, 1.264, 5.75], [6.546, 0.738, 10.425], [6.534, 1.057, 6.175], [5.37, 5.598, 6.188], [4.452, 9.495, 10.602], [4.342, 5.142, 9.837], [8.617, 8.768, 11.688], [0.176, 3.177, 12.393], [9.181, 1.003, 5.816], [1.27, 0.757, 9.047], [7.85, 9.97, 12.436], [8.915, 1.513, 11.307], [0.269, 9.429, 5.95], [5.67, 9.144, 5.982], [8.154, 7.396, 12.352], [3.345, 7.506, 9.27], [2.613, 5.385, 7.791], [6.725, 5.669, 10.925], [7.86, 4.992, 8.352], [8.038, 2.604, 7.532], [5.144, 5.546, 11.214], [3.978, 0.631, 5.951], [2.709, 4.539, 6.406], [9.184, 6.102, 10.366], [3.627, 8.044, 10.778], [3.137, 3.019, 6.704], [5.168, 0.045, 8.248], [8.206, 8.943, 8.575], [1.291, 9.841, 9.802], [0.126, 0.5, 6.333], [1.202, 4.577, 5.814], [2.591, 0.856, 8.12], [4.882, 4.559, 12.41], [9.595, 8.329, 7.996], [6.825, 8.054, 6.257], [4.615, 7.068, 11.551], [2.78, 1.459, 6.619], [6.528, 1.679, 12.777], [8.992, 4.563, 6.012], [8.149, 5.929, 11.647], [10.44, 6.802, 6.022], [5.691, 0.303, 14.904], [10.389, 5.257, 6.495], [1.18, 9.493, 11.395], [3.793, 6.082, 8.631], [10.215, 8.893, 11.724], [9.452, 3.58, 9.981], [7.517, 0.922, 11.812], [3.939, 5.173, 5.519], [8.042, 10.459, 8.009], [7.034, 8.044, 7.886], [0.086, 0.824, 7.946], [4.993, 6.322, 7.588], [9.786, 8.22, 6.381], [7.77, 4.099, 7.002], [8.053, 8.891, 10.148], [9.235, 4.966, 9.221], [5.411, 10.404, 9.786], [6.305, 4.276, 6.344], [5.329, 0.082, 6.625], [10.165, 2.56, 11.014], [7.97, 1.132, 6.897], [10.423, 5.112, 8.129], [2.283, 8.305, 11.596], [2.915, 9.925, 14.617], [6.865, 2.124, 17.189], [6.073, 7.062, 23.223], [10.189, 6.831, 19.728], [4.464, 4.178, 17.478], [4.888, 3.437, 19.701], [10.259, 0.099, 19.654], [3.888, 1.608, 13.349], [8.835, 1.81, 21.461], [2.115, 8.807, 22.85], [4.702, 0.058, 21.75], [3.7, 4.916, 14.938], [9.949, 3.56, 21.75], [5.809, 5.157, 19.075], [6.113, 5.305, 21.267], [10.08, 3.81, 19.554], [6.936, 5.412, 17.358], [8.177, 8.075, 15.672], [8.514, 7.056, 23.276], [3.263, 0.058, 23.274], [3.586, 5.309, 21.462], [3.809, 9.496, 16.887], [0.822, 7.06, 23.222], [2.045, 3.53, 19.148], [6.073, 3.558, 23.225], [0.865, 8.806, 21.264], [3.263, 3.558, 23.277], [2.114, 5.308, 22.849], [8.514, 0.057, 23.274], [7.367, 8.807, 22.851], [6.128, 8.401, 17.719], [2.115, 1.806, 22.85], [0.985, 9.021, 17.118], [0.863, 5.309, 21.263], [9.763, 0.988, 17.136], [0.286, 8.758, 18.968], [4.857, 6.952, 19.641], [3.586, 1.809, 21.461], [8.837, 8.807, 21.46], [8.834, 5.309, 21.46], [8.768, 5.212, 18.744], [7.465, 6.563, 19.511], [4.753, 0.901, 19.148], [2.197, 7.344, 18.979], [8.514, 3.56, 23.277], [6.113, 1.8, 21.268], [3.941, 7.992, 18.171], [0.863, 1.799, 21.266], [6.532, 7.11, 15.943], [10.44, 5.927, 17.605], [7.366, 1.806, 22.852], [7.261, 8.549, 19.351], [2.148, 0.19, 16.483], [1.323, 5.474, 19.142], [0.34, 1.939, 18.777], [7.346, 3.685, 16.058], [4.7, 3.559, 21.754], [3.538, 2.359, 18.36], [3.263, 7.058, 23.275], [6.114, 8.806, 21.267], [1.997, 0.899, 18.464], [9.952, 0.059, 21.748], [7.366, 5.308, 22.852], [3.586, 8.808, 21.46], [0.823, 3.56, 23.219], [4.701, 7.06, 21.751], [6.073, 0.059, 23.223], [0.822, 0.058, 23.222], [5.744, 2.977, 14.728], [6.537, 1.839, 19.19], [0.758, 2.934, 16.854], [9.951, 7.059, 21.748], [5.301, 8.06, 14.824], [9.771, 4.048, 13.644], [6.555, 5.338, 14.865], [10.252, 7.457, 15.82], [10.541, 5.136, 14.812], [9.008, 2.812, 14.779], [4.521, 9.523, 15.206], [0.355, 4.599, 16.452], [5.155, 4.542, 14.101], [7.402, 0.088, 19.186], [7.816, 10.293, 16.801], [2.356, 0.8, 13.661], [10.254, 1.962, 15.763], [9.036, 4.121, 16.98], [3.427, 1.706, 16.509], [7.377, 3.803, 19.35], [2.07, 5.217, 17.006], [8.941, 8.612, 18.289], [1.057, 1.121, 14.892]]}, "run_times": ["melt and quench of 2 cells with the learned potential PET-MAD, 64 runs (163 atoms): 1,989 to 5,285 s each on 4 vCPUs (AMD EPYC, Intel Xeon).", "r²SCAN relaxation, 127 runs (163 atoms): 100 to 832 s each on 16 vCPUs (AMD EPYC, Intel Xeon).", "HSE06 single point, 4 runs (163 atoms): 403 to 799 s each on 16 vCPUs (AMD EPYC, Intel Xeon)."]}